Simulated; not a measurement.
{"formula": "Sc2Rh5SnB2", "space_group": "P4/mbm", "property": "Bader charges", "method": {"name": "r²SCAN, with Bader's analysis of the density", "program": "our DFT code", "known_error": "In our tests on over 100 crystals, our DFT code's and VASP's mean charges of an element differed by 0.01 e in the median, and by about 0.3 e at most, in perchlorates, where our DFT code's match a calculation with all the electrons."}, "notes": ["Sites are numbered by element in the order of the structure's list, and are given only where an element's atoms differ by 0.05 e or more.", "A Bader charge is not an oxidation state: in a salt it's usually smaller, and in an alloy it also counts how the atoms share the space.", "Our own script averages the atoms' charges, and gives any maximum of the density on a bond between two like atoms of a non-metal or metalloid to those atoms.", "Electrons between the atoms, as in an electride, count as an atom's unless the density has a maximum there.", "The values leave out spin–orbit coupling."], "values": {"mean_charges_e": {"Sc": 1.67, "Rh": -0.71, "Sn": 0.49, "B": -0.14}, "charges_of_unlike_sites_e": {"Rh1": -0.58, "Rh2": -0.74}, "mean_basin_volumes_Å3": {"Sc": 10.0, "Rh": 17.2, "Sn": 16.2, "B": 7.9}}, "structure": {"cell": {"a": 9.308, "c": 3.187}, "sites": [["Sc", "4g", 0.1744, 0.6744, 0], ["Rh", "2c", 0, 0.5, 0.5], ["Rh", "8j", 0.0721, 0.2226, 0.5], ["Sn", "2a", 0, 0, 0], ["B", "4g", 0.378, 0.878, 0]], "relaxed_in": "r²SCAN", "starting_structure": "a calculated one from the Alexandria database"}, "ground_state": {"method": "r²SCAN", "program": "our DFT code", "energy_above_hull_meV_per_atom": 0, "magnetic_order": "none"}, "run_times": {"this_property": ["Our DFT code, r²SCAN single point with Bader charges (20 atoms, 324 k-points): 16 s on 16 vCPUs (AMD EPYC)."]}}